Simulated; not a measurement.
{"formula": "NaSrP3O9", "space_group": "P-1", "property": "spin–orbit splittings at the band edges", "method": {"name": "r²SCAN with spin–orbit coupling", "program": "dft", "known_error": "In our tests on 11 semiconductors with no atom heavier than tellurium, r²SCAN's split-off energies were typically 5% under the measured ones (in Carrier and Wei, arXiv:cond-mat/0403409), while its gaps are usually too narrow, and its spin splittings have had only one test against measurement (Sakano et al., arXiv:1205.3005)."}, "notes": ["The bands, and so the gap, were made self-consistent with spin–orbit coupling, with no atom moved.", "The crystal has an inversion, which with time reversal keeps every level twofold, so no band's spins are split.", "Coordinates of k are in the reciprocal axes of the conventional cell.", "The remaining notes are on the crystal's structure and ground state.", "The gap in r²SCAN is typically 20 to 30% too narrow, by our tests."], "values": {"r²SCAN_gap_without_the_coupling_eV": 6.32, "r²SCAN_gap_with_the_coupling_eV": 6.33, "valence_top_at": "near k = (0.12, −0.08, 0.33)", "conduction_bottom_at": "Γ", "valence_spin_splitting_meV": 0, "valence_spin_splitting_coefficient_α_eV_Å": 0, "conduction_spin_splitting_meV": 0, "conduction_spin_splitting_coefficient_α_eV_Å": 0}, "structure": {"cell": {"a": 6.826, "b": 7.158, "c": 7.733, "alpha": 83.95, "beta": 80.48, "gamma": 82.96}, "sites": [["Na", "2i", 0.0354, 0.1299, 0.1555], ["Sr", "2i", 0.4888, 0.769, 0.857], ["P", "2i", 0.1032, 0.6186, 0.2232], ["P", "2i", 0.2975, 0.8356, 0.4442], ["P", "2i", 0.3342, 0.2886, 0.7715], ["O", "2i", 0.1315, 0.3539, 0.6992], ["O", "2i", 0.147, 0.7642, 0.0726], ["O", "2i", 0.1615, 0.4152, 0.2], ["O", "2i", 0.1894, 0.6683, 0.3918], ["O", "2i", 0.2462, 0.8437, 0.6377], ["O", "2i", 0.2699, 0.0087, 0.3228], ["O", "2i", 0.3196, 0.1148, 0.8983], ["O", "2i", 0.416, 0.4436, 0.8423], ["O", "2i", 0.4683, 0.2444, 0.5868]], "relaxed_in": "r²SCAN", "starting_structure": "a calculated one from the Materials Project"}, "ground_state": {"method": "r²SCAN", "program": "dft", "energy_above_hull_meV_per_atom": 0, "magnetic_order": "none"}, "notes_on_the_results": {"notes": ["Without the coupling, neither edge is a threefold level that lies clear of the other bands, so no split-off energy is given."]}, "run_times": {"this_property": ["r²SCAN+SOC single point with band energies (28 atoms, 36 k-points, with a search for the band edges over many further k-points): 35 s on 16 vCPUs (AMD EPYC)."]}}